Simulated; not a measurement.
{"film": "Mo", "face": "Mo(110)", "precursor": "MoCp2Cl2", "co_reactants": ["SiH4"], "abbreviations": {"CpH": "cyclopentadiene, C5H6", "Cp": "cyclopentadienyl, C5H5"}, "about": "A calculated cycle of thermal atomic layer deposition (ALD), in growth on one face of the film itself, so it says nothing of nucleation on another material. Its values are calculated, and use a measurement only where they say so. The precursor and the process may never have been tried, and volatility wasn't calculated. * marks an adsorbed species, (g) a gas and (s) a solid. Formulas show which atoms are joined, and no multiple bonds.", "caveat": "In rev-vdW-DF2's tests of this slab with Cl, CO and an adatom, a finer k-mesh than the energies' moved an energy of adsorption by up to 0.03 eV (1.5%), a wider cell (where the site was the same) by 0.02 eV (0.8%), and more held layers by 0.02 eV (0.9%), where the percentages are of those energies' mean size. ", "series": ["Thermal ALD on Mo(110) with SiH4, in which the metal's precursor changes", "Thermal ALD on Mo(110) from MoCp2Cl2, in which the co-reactant changes", "Thermal ALD from MoCp2Cl2 and SiH4, in which the film or its face changes"], "conditions": "MoCp2Cl2 at 10 Pa for 2 s, then SiH4 at 100 Pa for 10 s, each followed by 5 s in vacuum.", "method": {"slab": "The slab was cut from the crystal at rev-vdW-DF2's lattice (a = 3.149 Å), and is 6.7 Å thick, with its lowest 50% of atoms held.", "dft": "Plane-wave PAW DFT in our DFT code. Each adsorbed fragment and each step was calculated alone on a slab about 11 to 14 Å wide. Learned potentials proposed poses and paths, and rev-vdW-DF2 gave the structures and the adsorbates' harmonic vibrations. r²SCAN+rVV10, optB88-vdW and RPBE are single points on those. optB88-vdW is close kin to rev-vdW-DF2, so their agreement shows little. RPBE has no dispersion, and can leave a molecule unbound on those structures, which acts as a false barrier to its landing, so its kinetics means little for bulky precursors.", "network": "The steps were listed by rule: the loss of each ligand, the scissions of small fragments, chosen transfers of H and of ligands, and the ways to volatile products. A step outside that list may be faster. A metal complex or silane that any of our cycles doses is taken only in the pose in which it lands, even where a step makes it on the face. Some have a form that is lower by 0.2 to about 2 eV, so such a step can be far too slow. A larger ligand breaks down only by the one or two routes that a rough search with the learned potential PET-MAD found easiest, and takes H in one order. That choice matters: for one Ru precursor, adding other cycles' carbon fragments cut the growth 7 to 600 times, and the precursor's own deposition thousands of times.", "rates": "Harmonic transition-state theory, on the adsorbates' own modes less a saddle's lowest, with those under 50 cm⁻¹ raised to that, and ideal gases with their full entropy. There's no tunnelling, and equivalent paths count once. Diffusion and a molecule's landing in its adsorbed state are assumed to have no barrier. An atom joins or leaves a solid, with no barrier, as a bare adatom. On a flat face a lone one usually lies well above the solid, so the last ligand may leave more easily at a real step or island. A metal atom can also do so with one of the face's O, as at a kink, and in a further run with one halogen. Either can give etching, which may or may not be real. Where DFT's layers of a compound film's own elements, or of Al or Zn, gather into islands, atoms also pass straight between those and the solids, which can speed etching as well as growth, though a step's values are a lone adatom's. Other atoms first have to leave theirs.", "simulation": "Our own mean-field rate equations, with 15 sites a nm² and nothing fitted to measurements, ran from the clean face for up to 100 cycles. Residues can go on building up for thousands, so even a growth that isn't marked as still changing may later fall, or stop. By-products never return, one with a metal, Si or B but no C or H leaves no faster than its vapour pressure in that functional allows (where it isn't also a reactant, and the calculated solids and 100 Pa of O2 can make it up; RPBE's is often many powers of ten above the others', and can give false etching), and the face keeps its structure. In a cycle, residues stay on top and block the face, and a solid that their chemical potentials favour is only noted. The precursor was also run by itself, on the steps that all its cycles on this face share, and once more with its metal's carbides, nitrides, oxides and phosphides free to grow and one atomic layer of the film within reach. Any carbon of its own can also become graphite, with no barrier, in a third such run, and in no other. In those three its own O, and its N except on a nitride, are crowded as its other fragments are. No other solid has a surface of its own, so the model can miss the growth of an oxide that ends a real window. The cycles ended sooner only where they repeated exactly, or were very slow to integrate. Any others are marked as still changing if their deposit varied by over 5% plus 0.005 atoms a nm² in the last 30, unless they swing. A swing's mean can depend on the time steps. Si or B that nothing takes up stays adsorbed, so its dose limits itself by assumption. Bare foreign adatoms that are under 1e-20 a site name no solid, unless the face also holds islands of them, or bare carbon chains.", "crowding": "A fragment's binding weakens as in DFT's layers of it, or of one with the same two or more atoms other than H, and steeply beyond the densest, which a small cell can make too sharp for a large ligand. Any other, and NH3, is raised by the layer's spreading pressure times its van der Waals footprint, and if it's volatile by at most its binding. Any attraction in DFT's layers is left out, unless single atoms gather into islands. A gas with a calculated vapour pressure counts as volatile above 1e-4 Pa, a sharp switch that can itself start or stop the growth. Only this cycle's own layers lend their curves, so another cycle on this face may crowd the same fragment differently. A molecule that may lie on top of the layer takes almost no room, so one that evaporates slowly can pile up past a layer. A metal complex's saddle is raised as its reactants are, and any other by the mean of its two sides. There are no hydrogen bonds between unlike species, so NH3 and H2O are hindered too much. In 5678 of our rev-vdW-DF2 calculations of a fragment or a saddle in a layer of another, made after this rule was chosen, the mean rise was 0.52 eV, and 0.80 eV by this rule, whose mean error was 0.50 eV (77% of the rises' mean size). 40% of those layers were of O, CO, Cl or F, and 75% on pure metals. A full layer can jam, since a step's products need their whole size in it, which can give a false lack of growth. Growth can be very sensitive to those sizes: making one residue 7% smaller cut one cycle's a hundredfold, and giving fragments that differ only in H their own sizes, in place of one, moved some onsets by over 200 K, in several functionals alike. The model also assumes that H crowds only H, that bare metal atoms crowd only each other, that a co-reactant's own O, N, halogen, Si, B, Al or Zn species crowd only each other (but for O beside a halide or oxide precursor), and that all the rest crowd each other. In DFT's layers those groups do crowd each other. The assumption stands in for a real layer's defects and for reactions on top of it, so the groups' amounts can add up to more than a real face holds. One further run has a single group. Where a layer was calculated in two cells, and its lone fragment binds more strongly in the wider one than in the narrower, that gain is left out, as is any smaller repulsion."}, "checks_against_measurements": ["This model missed our pass mark against published processes (70% of each outcome right, and temperatures within 50 K, better than guessing their median and 75% in order). So did an earlier version, whose cases guided its changes. It ran at its own doses, on flat faces, and is fitted to no case, but wasn't built blind to any. Growth counted, self-limited or not, at any temperature that the paper tried, unless one foreign solid stayed favoured. The figures are rev-vdW-DF2's. Its new cases are too few for a pass. Of 6 processes that grew the metal, it grew it in 3, but all of those are just old cases with one more dose. In 6 that grew an oxide or a nitride, it grew no metal, but nothing else either. For 7 precursors, its temperatures of decomposition were a mean 219 K from the published ones (42% of the absolute temperature; +162 K with its sign), or 120 K (23%; +40 K) if their carbon can become graphite, against 85 K for guessing their median. Many of the published ones are only upper bounds, and one is disputed. On the old cases, which are no test of the changes, it grew the metal in 19 of the 24 that did (RPBE in 4, and rev-vdW-DF2 in 2 if every adsorbate crowds every other), and wrongly in 3 of the 11 that didn't. It was off by 78 K (16%; +58 K) in 18 lowest reported temperatures of growth, against 47 K for guessing, and by 267 K (50%; +255 K) in 8 of decomposition, or 126 K (24%; +37 K) with graphite, against 86 K. Temperatures outside 50 to 650 °C count as those ends, and without graphite 9 of the 15 precursors didn't decompose below 650 °C. Most of the processes that grew the metal burn the ligands of Ru, Rh or Ir, and none confirms the model's growth from a chloride, or of a silicide or an aluminide.", "Against the tabulated enthalpies of 26 whole reactions of 12 precursors (halides, carbonyls and RuO₄), for each molecule of precursor, the mean absolute error was 1.57 eV (47% of the mean size) in rev-vdW-DF2, 1.59 (47%) in r²SCAN+rVV10, 1.94 (57%) in optB88-vdW and 1.76 (52%) in RPBE. Every one was too far uphill in every method, so the methods' spread doesn't show this error. VASP repeated three of them in all but RPBE, and was a further 0.05 to 0.36 eV uphill (2% to 13% of the error). In rev-vdW-DF2, 93 differences between them of over 0.3 eV (5.1 on average) were 15% off, and 95% had the right sign. So rev-vdW-DF2 missed our pass mark (0.5 eV and 15%). For 3 that burn two precursors' ligands, the mean absolute error was 5.53 eV (8.9% of the mean size) in rev-vdW-DF2, 4.46 (7.1%) in r²SCAN+rVV10, 5.67 (9.1%) in optB88-vdW and 4.88 (7.8%) in RPBE. So rev-vdW-DF2 missed our pass mark (the same).", "Against 15 barriers of small molecules on Ru, Rh, Ir and NiAl, derived from measurements (three are those of functionals that match molecular beams, one of them RPBE), the mean absolute error was 0.41 eV (46% of the mean size) in rev-vdW-DF2, 0.50 (55%) in r²SCAN+rVV10, 0.35 (39%) in optB88-vdW and 0.16 (18%) in RPBE. On average rev-vdW-DF2 put the 7 from the gas 0.56 eV (77%) too low, the 5 splittings on the surface 0.29 eV (31%) too low and the 3 recombinations 0.28 eV (22%) too high. In rev-vdW-DF2, 29 differences between them of over 0.2 eV (0.87 on average) were 58% off, and 86% had the right sign. So rev-vdW-DF2 missed our pass mark (0.2 eV and 25%, with differences under 50% off and 85% right in sign). RPBE met it. Trends between faces are barely tested. No measured case had a halogen, a precursor or a large ligand, or was on Mo or a silicide.", "Against 9 binding energies of H, O and small molecules on Ru, Rh and Ir, derived from measurements, the mean absolute error was 0.33 eV (29% of the mean size) in rev-vdW-DF2, 0.49 (43%) in r²SCAN+rVV10, 0.33 (29%) in optB88-vdW and 0.29 (25%) in RPBE. In rev-vdW-DF2, all of them were too strong. RPBE's error is mostly that of NH₃ and two alkanes, which it binds too weakly or not at all. In rev-vdW-DF2, 7 differences between them of over 0.2 eV (0.61 on average) were 25% off, and 100% had the right sign. So rev-vdW-DF2 missed our pass mark (0.2 eV and 25%, with differences under 50% off and 85% right in sign). Trends between faces are barely tested. No measured case had a halogen, a precursor or a large ligand, or was on Mo or a compound."], "this_network": {"fragments": 77, "steps": {"with a saddle": 92, "with no saddle on their lowest proposed path": 5, "with an estimated top": 9, "dropped, since a fragment of theirs falls apart by itself": 2, "left out for want of a value": 2}, "layers": 13, "left_out": ["MoCl* + H* → Mo* + HCl*", "SiCl* + H* → HCl* + Si*"]}, "how_steps_are_given": "Each functional's list is the reaction energy and the barrier (electronic, in eV), and log10 of the rate constant per second at 200, 300 and 400 °C. All are for the bare face, and count from reactants that lie apart, so crowding changes them. A rate is the constant times each reactant's coverage, and a landing's is for one site at its dose's pressure. The bonds and the prefactor are rev-vdW-DF2's, and the prefactor goes with the electronic barrier at 300 °C. The lists of fastest steps rank only scissions, chosen transfers and desorption, and not additions or most other reverse steps, which may be faster.", "cycle": {"simulation": "rev-vdW-DF2's at 400 °C", "outcome": "no growth of Mo, with solid Si favoured", "route": "A closed route for one unit of film, which doesn't run at any useful rate. It's pieced together from the commonest steps in any of that simulation's cycles, with a preference for taking up a co-reactant and for ordinary by-products.", "net": {"reaction": "MoCp2Cl2(g) + SiH4(g) → Mo(s) + 2 CpH(g) + SiCl2(g) + H2(g)", "electronic energy, and free energy at 200, 300 and 400 °C with each gas at 1 bar, in eV": {"rev-vdW-DF2": [1.0, -0.65, -0.99, -1.32], "r²SCAN+rVV10": [1.45, -0.21, -0.54, -0.87], "optB88-vdW": [1.08, -0.58, -0.91, -1.24], "RPBE": [0.36, -1.3, -1.63, -1.96]}, "agreement": "The functionals agree on the sign at 300 °C, where they differ by up to 1.09 eV, or 107% of its mean size.", "by_other_methods": {"about": "Enthalpy at 298 K, partly from measurement. The gases and the solid's free atoms are in each method, in Gaussians, with rev-vdW-DF2's vibrations. The atoms condense by their elements' measured enthalpies of sublimation (CRC Handbook, 2000), and a compound forms from its elements in rev-vdW-DF2. It has no spin–orbit coupling, whose lowering of a heavy atom would put deposition further downhill. No rate or simulation uses it. Against the tabulated enthalpies of 12 reductions of gaseous halides and oxides by H₂, the mean absolute error was 0.46 eV (20% of the mean size) in ωB97M-V, 0.55 (23%) in ωB97M(2) and 0.35 (15%) in CCSD(T). So ωB97M-V missed our pass mark (0.5 eV and 15%). On the 26 reactions by which the slabs' methods were checked, the mean absolute error was 0.72 eV (21% of the mean size) in ωB97M-V, 0.85 (25%) in ωB97M(2) and 0.32 (9.4%) in CCSD(T). On the 3 that burn ligands, the mean absolute error was 1.68 eV (2.7% of the mean size) in ωB97M-V, 1.68 (2.7%) in ωB97M(2) and 0.32 (2.1%) in CCSD(T) (on the 1 that gave a value). No scored case had Rh or Ir.", "enthalpy_at_25_°C_eV": {"CCSD(T)": 0.77, "ωB97M-V": 0.3, "ωB97M(2)": 1.18}}}, "doses": [{"dose": "MoCp2Cl2", "sum": "MoCp2Cl2(g) + Si* + 2 H* → Mo(s) + 2 CpH(g) + SiCl2(g)", "steps": [{"step": "MoCp2Cl2(g) → MoCp2Cl2*", "rev-vdW-DF2": [-3.28, 0.0, 3.7, 3.6, 3.6], "r²SCAN+rVV10": [-3.61, 0.0, 3.7, 3.6, 3.6], "optB88-vdW": [-3.09, 0.0, 3.7, 3.6, 3.6], "RPBE": [-0.93, 0.0, 3.7, 3.6, 3.6]}, {"step": "MoCp2Cl2* → MoCp2* + 2 Cl*, with no saddle by assumption", "note": "Many starts of MoCp2Cl2* fell apart as they relaxed on the learned potential PET-MAD, so the simulation lets it split and rejoin with no saddle, beside any path that has one. DFT didn't test that.", "reaction_energy_eV": {"rev-vdW-DF2": -3.55, "r²SCAN+rVV10": -3.77, "optB88-vdW": -3.45, "RPBE": -3.28}}, {"step": "MoCp2* → Mo(Cp)* + (Cp)*", "rev-vdW-DF2": [-0.1, 0.43, 8.1, 9.0, 9.7], "r²SCAN+rVV10": [-0.09, 0.48, 7.5, 8.6, 9.3], "optB88-vdW": [-0.06, 0.29, 9.6, 10.3, 10.8], "RPBE": [0.15, 0.16, 11.0, 11.4, 11.8], "bonds_at_the_saddle": "Mo–C 3.42 Å", "log10_prefactor": 12.8}, {"step": "Mo(Cp)* → Mo* + (Cp)*", "rev-vdW-DF2": [-0.03, 0.15, 11.0, 11.3, 11.5], "r²SCAN+rVV10": [-0.05, 0.18, 10.7, 11.1, 11.3], "optB88-vdW": [-0.07, 0.11, 11.4, 11.7, 11.9], "RPBE": [-0.12, 0.11, 11.4, 11.6, 11.8], "bonds_at_the_saddle": "Mo–C 3.27 Å", "log10_prefactor": 12.6}, {"step": "(Cp)* + H* → CpH*", "times": "2", "rev-vdW-DF2": [0.68, 0.93, 3.5, 5.2, 6.4], "r²SCAN+rVV10": [0.73, 0.98, 2.9, 4.7, 6.0], "optB88-vdW": [0.66, 0.98, 3.0, 4.7, 6.0], "RPBE": [0.63, 0.95, 3.3, 5.0, 6.2], "bonds_at_the_saddle": "C–H 1.48 Å", "log10_prefactor": 13.3}, {"step": "CpH* → CpH(g)", "times": "2", "rev-vdW-DF2": [2.52, 2.52, -8.9, -4.2, -0.9], "r²SCAN+rVV10": [2.81, 2.81, -12.0, -6.7, -3.1], "optB88-vdW": [2.36, 2.36, -7.2, -2.8, 0.3], "RPBE": [1.12, 1.12, 6.1, 8.1, 9.6], "log10_prefactor": 18.0}, {"step": "Cl* + Si* → SiCl*", "rev-vdW-DF2": [0.86, 1.22, -0.1, 2.1, 3.7], "r²SCAN+rVV10": [0.9, 1.31, -1.1, 1.3, 3.0], "optB88-vdW": [0.84, 1.21, 0.0, 2.3, 3.8], "RPBE": [0.49, 1.0, 2.2, 4.1, 5.4], "bonds_at_the_saddle": "Si–Cl 2.17 Å", "log10_prefactor": 12.9}, {"step": "SiCl* + Cl* → SiCl2*", "note": "In DFT further bonds parted beyond its top.", "rev-vdW-DF2": [1.32, 1.33, -1.2, 1.2, 2.9], "r²SCAN+rVV10": [1.5, 1.52, -3.3, -0.5, 1.5], "optB88-vdW": [1.32, 1.32, -1.2, 1.3, 3.0], "RPBE": [1.46, 1.48, -2.9, -0.2, 1.8], "bonds_at_the_saddle": "Cl–Si 2.40 Å", "log10_prefactor": 12.9}, {"step": "SiCl2* → SiCl2(g)", "rev-vdW-DF2": [3.06, 3.06, -15.0, -9.5, -5.6], "r²SCAN+rVV10": [3.47, 3.47, -19.3, -13.1, -8.7], "optB88-vdW": [2.98, 2.98, -14.0, -8.7, -5.0], "RPBE": [2.12, 2.12, -4.8, -1.1, 1.5], "log10_prefactor": 17.5}, {"step": "Mo* → Mo(s)", "reaction_energy_eV": {"rev-vdW-DF2": -1.12, "r²SCAN+rVV10": -1.18, "optB88-vdW": -1.03, "RPBE": -0.99}}]}, {"dose": "SiH4", "sum": "SiH4(g) → H2(g) + Si* + 2 H*", "steps": [{"step": "SiH4(g) → SiH4*", "rev-vdW-DF2": [-2.45, 0.0, 5.2, 5.1, 5.1], "r²SCAN+rVV10": [-2.78, 0.0, 5.2, 5.1, 5.1], "optB88-vdW": [-2.26, 0.0, 5.2, 5.1, 5.1], "RPBE": [-1.83, 0.0, 5.2, 5.1, 5.1]}, {"step": "SiH4* → SiH* + 3 H*, with no saddle by assumption", "note": "Many starts of SiH4* fell apart as they relaxed on the learned potential PET-MAD, so the simulation lets it split and rejoin with no saddle, beside any path that has one. DFT didn't test that.", "reaction_energy_eV": {"rev-vdW-DF2": -1.16, "r²SCAN+rVV10": -1.28, "optB88-vdW": -1.14, "RPBE": -1.11}}, {"step": "SiH* → Si* + H*", "rev-vdW-DF2": [-0.37, 0.33, 10.1, 10.6, 11.0], "r²SCAN+rVV10": [-0.38, 0.41, 9.3, 9.9, 10.4], "optB88-vdW": [-0.34, 0.35, 9.8, 10.4, 10.8], "RPBE": [-0.27, 0.41, 9.2, 9.9, 10.4], "bonds_at_the_saddle": "Si–H 2.07 Å", "log10_prefactor": 13.5}, {"step": "2 H* → H2*, with no saddle by assumption", "note": "Many starts of H2* fell apart as they relaxed on the learned potential PET-MAD, so the simulation lets it split and rejoin with no saddle, beside any path that has one. DFT didn't test that.", "reaction_energy_eV": {"rev-vdW-DF2": 1.01, "r²SCAN+rVV10": 1.13, "optB88-vdW": 0.99, "RPBE": 0.95}}, {"step": "H2* → H2(g)", "rev-vdW-DF2": [0.4, 0.4, 10.5, 11.1, 11.6], "r²SCAN+rVV10": [0.49, 0.49, 9.5, 10.3, 10.9], "optB88-vdW": [0.35, 0.35, 11.0, 11.6, 11.9], "RPBE": [0.21, 0.21, 12.6, 12.8, 13.0], "log10_prefactor": 14.7}]}]}, "competing_reactions": {"fastest_steps_of_each_reactant_and_ligand": {"MoCp2Cl2*": [{"step": "MoCp2Cl2* → Mo(cyclo[CCHCHCHCH])CpCl2* + H*", "note": "In DFT further bonds parted beyond its top.", "rev-vdW-DF2": [-3.82, 0.02, 13.0, 13.1, 13.1], "r²SCAN+rVV10": [-4.05, 0.02, 13.0, 13.1, 13.1], "optB88-vdW": [-3.72, 0.03, 13.0, 13.0, 13.0], "RPBE": [-3.12, 0.03, 13.0, 13.0, 13.0], "bonds_at_the_saddle": "C–H 1.42 Å", "log10_prefactor": 13.2}, {"step": "MoCp2Cl2* → MoCp2* + 2 Cl*, with no saddle by assumption", "values": "as above"}, {"step": "MoCp2Cl2* → MoCpCl2* + (Cp)*", "note": "Its top isn't a converged saddle, but is held where a learned potential's was. In DFT further bonds parted beyond its top.", "rev-vdW-DF2": [-2.91, 0.1, 11.6, 11.8, 12.0], "r²SCAN+rVV10": [-3.16, 0.11, 11.6, 11.8, 11.9], "optB88-vdW": [-2.91, 0.08, 11.9, 12.0, 12.2], "RPBE": [-2.74, 0.1, 11.7, 11.9, 12.0], "log10_prefactor": 12.7}, {"step": "MoCp2Cl2* → MoCp2Cl2(g)", "rev-vdW-DF2": [3.28, 3.28, -18.5, -12.2, -7.8], "r²SCAN+rVV10": [3.61, 3.61, -22.1, -15.1, -10.3], "optB88-vdW": [3.09, 3.09, -16.6, -10.6, -6.4], "RPBE": [0.93, 0.93, 6.5, 8.5, 9.8], "log10_prefactor": 16.6}], "SiH4*": [{"step": "SiH4* → SiH3* + H*", "note": "Its lowest proposed path had no saddle. Any further barrier is the height of a pose on that path over the lowest one.", "rev-vdW-DF2": [-0.37, 0.0, 13.0, 13.1, 13.1], "r²SCAN+rVV10": [-0.39, 0.0, 13.0, 13.1, 13.1], "optB88-vdW": [-0.36, 0.0, 13.0, 13.1, 13.1], "RPBE": [-0.36, 0.0, 13.0, 13.1, 13.1], "log10_prefactor": 13.1}, {"step": "SiH4* → SiH* + 3 H*, with no saddle by assumption", "values": "as above"}, {"step": "SiH4* → SiH4(g)", "rev-vdW-DF2": [2.45, 2.45, -10.3, -5.7, -2.6], "r²SCAN+rVV10": [2.78, 2.78, -13.8, -8.7, -5.1], "optB88-vdW": [2.26, 2.26, -8.3, -4.1, -1.2], "RPBE": [1.83, 1.83, -3.6, -0.2, 2.1], "log10_prefactor": 15.8}], "(Cp)*": [{"step": "(Cp)* → CHCHCHCHCH*", "rev-vdW-DF2": [-0.53, 0.63, 6.7, 7.8, 8.6], "r²SCAN+rVV10": [-0.61, 0.65, 6.6, 7.7, 8.5], "optB88-vdW": [-0.52, 0.66, 6.4, 7.6, 8.4], "RPBE": [-0.46, 0.69, 6.2, 7.4, 8.2], "bonds_at_the_saddle": "C–C 2.00 Å", "log10_prefactor": 13.4}, {"step": "(Cp)* → cyclo[CCHCHCHCH]* + H*", "rev-vdW-DF2": [-0.31, 0.75, 6.2, 7.3, 8.2], "r²SCAN+rVV10": [-0.41, 0.75, 6.2, 7.4, 8.2], "optB88-vdW": [-0.29, 0.8, 5.7, 6.9, 7.8], "RPBE": [-0.27, 0.78, 5.9, 7.1, 8.0], "bonds_at_the_saddle": "C–H 1.51 Å", "log10_prefactor": 14.0}]}, "the_precursor_alone": {"about": "One dose and purge of the precursor on the clean face at 400 °C, in rev-vdW-DF2's simulation.", "gases_given_off_less_taken_up_per_nm2": {"H2(g)": 5.6, "MoCp2Cl2(g)": -1.1}, "left_on_each_nm2": {"C2*": 5.2, "Cl*": 2.2, "C*": 0.76}, "one_of_its_routes": "MoCp2Cl2(g) → Mo(s) + 5 H2(g) + 5 C2* + 2 Cl*", "steps": [{"step": "MoCp2Cl2(g) → MoCp2Cl2*", "values": "as above"}, {"step": "MoCp2Cl2* → MoCp2* + 2 Cl*, with no saddle by assumption", "values": "as above"}, {"step": "MoCp2* → Mo(Cp)* + (Cp)*", "values": "as above"}, {"step": "Mo(Cp)* → Mo* + (Cp)*", "values": "as above"}, {"step": "(Cp)* → CHCHCHCHCH*", "times": "2", "values": "as above"}, {"step": "CHCHCHCHCH* → CHCHCCHCH* + H*", "times": "2", "rev-vdW-DF2": [-0.44, 0.43, 10.5, 11.0, 11.4], "r²SCAN+rVV10": [-0.53, 0.4, 10.7, 11.2, 11.6], "optB88-vdW": [-0.42, 0.48, 9.9, 10.5, 11.0], "RPBE": [-0.38, 0.49, 9.8, 10.5, 10.9], "bonds_at_the_saddle": "C–H 1.54 Å", "log10_prefactor": 14.8}, {"step": "CHCHCCHCH* → CHCHCCH* + CH*", "times": "2", "rev-vdW-DF2": [-0.7, 0.56, 7.8, 8.7, 9.4], "r²SCAN+rVV10": [-0.83, 0.51, 8.3, 9.2, 9.8], "optB88-vdW": [-0.64, 0.67, 6.5, 7.7, 8.6], "RPBE": [-0.72, 0.61, 7.2, 8.2, 9.0], "bonds_at_the_saddle": "C–C 1.90 Å", "log10_prefactor": 13.6}, {"step": "CHCHCCH* → C2H2* + CHC*", "times": "2", "rev-vdW-DF2": [-0.95, 0.41, 8.9, 9.6, 10.1], "r²SCAN+rVV10": [-1.09, 0.4, 9.0, 9.7, 10.2], "optB88-vdW": [-0.95, 0.46, 8.4, 9.2, 9.8], "RPBE": [-0.97, 0.46, 8.4, 9.2, 9.8], "bonds_at_the_saddle": "C–C 1.85 Å", "log10_prefactor": 13.2}, {"step": "C2H2* → CHC* + H*", "times": "2", "rev-vdW-DF2": [-0.03, 1.07, 3.5, 5.3, 6.5], "r²SCAN+rVV10": [-0.08, 1.12, 3.0, 4.8, 6.1], "optB88-vdW": [-0.01, 1.1, 3.2, 5.0, 6.3], "RPBE": [0.01, 1.12, 3.0, 4.9, 6.2], "bonds_at_the_saddle": "C–H 1.69 Å", "log10_prefactor": 14.7}, {"step": "CHC* → C2* + H*", "times": "4", "rev-vdW-DF2": [-0.15, 1.0, 3.8, 5.5, 6.6], "r²SCAN+rVV10": [-0.21, 1.02, 3.6, 5.3, 6.5], "optB88-vdW": [-0.14, 1.05, 3.3, 5.1, 6.3], "RPBE": [-0.1, 1.05, 3.3, 5.0, 6.3], "bonds_at_the_saddle": "C–H 1.39 Å", "log10_prefactor": 14.3}, {"step": "CH* → C* + H*", "times": "2", "rev-vdW-DF2": [-0.01, 1.11, 2.3, 4.2, 5.5], "r²SCAN+rVV10": [-0.03, 1.18, 1.5, 3.5, 4.9], "optB88-vdW": [0.04, 1.17, 1.6, 3.6, 5.0], "RPBE": [0.16, 1.24, 0.9, 3.0, 4.5], "bonds_at_the_saddle": "C–H 1.53 Å", "log10_prefactor": 13.9}, {"step": "2 C* → C2*", "rev-vdW-DF2": [-0.13, 1.65, -4.3, -1.3, 0.9], "r²SCAN+rVV10": [-0.1, 1.72, -5.0, -1.9, 0.4], "optB88-vdW": [-0.21, 1.57, -3.5, -0.6, 1.4], "RPBE": [-0.35, 1.39, -1.5, 1.1, 2.8], "bonds_at_the_saddle": "C–C 2.06 Å", "log10_prefactor": 13.2}, {"step": "2 H* → H2*, with no saddle by assumption", "times": "5", "values": "as above"}, {"step": "H2* → H2(g)", "times": "5", "values": "as above"}, {"step": "Mo* → Mo(s)", "values": "as above"}]}, "by_thermodynamics": {"about": "Each reactant's most favourable overall reaction by itself or with the film, whatever its rate, among the calculated solids and this network's gases, by rev-vdW-DF2's free energy at 300 °C.", "MoCp2Cl2": {"reaction": "20 Mo(s) + MoCp2Cl2(g) → MoCl2(s) + 10 Mo2C(s) + 5 H2(g)", "electronic energy, and free energy at 200, 300 and 400 °C with each gas at 1 bar, in eV": {"rev-vdW-DF2": [-7.6, -10.96, -11.37, -11.82], "r²SCAN+rVV10": [-6.67, -10.02, -10.44, -10.88], "optB88-vdW": [-7.22, -10.58, -10.99, -11.44], "RPBE": [-4.58, -7.94, -8.35, -8.8]}, "agreement": "The functionals agree on the sign at 300 °C, where they differ by up to 3.02 eV, or 29% of its mean size."}, "SiH4": {"reaction": "3 Mo(s) + SiH4(g) → Mo3Si(s) + 2 H2(g)", "electronic energy, and free energy at 200, 300 and 400 °C with each gas at 1 bar, in eV": {"rev-vdW-DF2": [-1.44, -1.94, -2.03, -2.13], "r²SCAN+rVV10": [-1.55, -2.05, -2.14, -2.23], "optB88-vdW": [-1.19, -1.69, -1.78, -1.88], "RPBE": [-1.24, -1.74, -1.83, -1.93]}, "agreement": "The functionals agree on the sign at 300 °C, where they differ by up to 0.36 eV, or 19% of its mean size."}}, "decomposition_in_the_gas": {"method": "Single points in Gaussian bases in our DFT code, on PBE0-D3(BJ) structures, for the single steps that a search with the learned potential OrbMol-v2 found likeliest. Saddles have transition-state theory's rates, and bonds that break without one a ceiling, from rejoining at every collision. The rates are for 10 Pa of the vapour in 100 Pa of N2, and are forward ones alone, so less is lost where the products rejoin. Surfaces, chains and routes of several steps aren't counted, and can be far faster. Against 5 measured rates of silanes' and aluminium alkyls' eliminations at high pressure, the rates were off by a mean factor of 18.1 in ωB97M-V, 19.8 in PBE0-D3(BJ) and 86.0 in r²SCAN-D4. As free-energy barriers, in ωB97M-V, 8 differences between them of over 0.2 eV (0.68 on average) were 29% off, and 100% had the right sign. So ωB97M-V missed our pass mark (tenfold, with differences under 50% off and 85% right in sign). No transition metal's rate was checked, nor the slowing at low pressure. These rates aren't in the simulation.", "MoCp2Cl2": {"fastest_at_400_°C": "MoCp2Cl2 → MoCpCl2 + Cp", "doubts": ["Some of these results are doubtful; see the notes after them."], "log10 of a ceiling on the calculated channels' forward rate per second at 200, 300 and 400 °C": {"ωB97M-V": [-5.4, -0.6, 2.7], "PBE0-D3(BJ)": [-4.4, 0.2, 3.4], "r²SCAN-D4": [-3.2, 1.2, 4.1], "ωB97M(2)": [-11.5, -5.7, -1.6], "CCSD(T)": [-9.3, -3.8, 0.0]}, "notes_on_the_results": {"doubts": ["The fastest channel, MoCp2Cl2 → MoCpCl2 + Cp, needs a change of spin, so its real rate may be lower by many powers of ten.", "ωB97M-V's energy of MoCp2Cl2 → MoCpCl2 + Cp is 35 kJ/mol below CCSD(T)'s 307 (both electronic), so the main value is unsure.", "The energy of MoCp2Cl2 → MoCpCl2 + Cp by ωB97M(2) lies 56 kJ/mol outside the other functionals' 252 to 272 (all electronic). Either side may be wrong."]}}, "SiH4": {"fastest_at_400_°C": "SiH4 → SiH2 + H2", "doubts": ["This molecule is one of the check's. At 837 °C and high pressure, ωB97M-V's rate for single molecules is 7.4 times too slow."], "log10 of the calculated channels' forward rate per second at 200, 300 and 400 °C": {"ωB97M-V": [-13.9, -9.4, -6.3], "PBE0-D3(BJ)": [-14.8, -10.2, -6.9], "r²SCAN-D4": [-15.2, -10.5, -7.2], "ωB97M(2)": [-14.9, -10.2, -7.0], "CCSD(T)": [-14.4, -9.8, -6.7]}}}}, "simulated_growth": {"about": "Simulated every 25 °C. Growth is the metal's atoms a nm² in the last cycle, and counts from 0.15. It's unlimited, as in chemical vapour deposition, if it's over 30 or if a dose of the precursor by itself still deposits over a quarter as much after 200 to 1,900 s of it, on the shared steps, which lack any traps or routes that this cycle's add. That deposit may then still be changing, by tenfold or more. What one reactant deposits otherwise is named at about that share, and etching is a net loss of the metal. Such rates assume an endless supply of gas. Self-limited growth needn't be saturated, since the cycle may clear the residues that stop a reactant by itself. A window is where growth is self-limited, the metal's share of the deposit is within 9 at.% of the film's, the precursor doesn't go on depositing with its residues, and no foreign solid is named. One is named only if it's favoured at the end of every dose (in unlimited growth, of the precursor's), among the elements and the incomplete set of compounds, nearly all binary, that were calculated. The face also has to hold over one atom a nm² of each of its foreign elements, even if only in whole ligands, so a solid may be favoured within a window too. Of several, the one that gains most for each of its atoms is named, though another may be more stable. All four functionals put every checked deposition from a halide, a carbonyl or RuO4 too far uphill, by about half of its enthalpy's mean size, so a lack of growth, or etching, may be false even where they agree.", "doubt": "As the precursor lands, a ligand already lets go of much of its hold on the metal, so its binding includes that, and its first barriers aren't those of the whole molecule. Whether a search finds such a form is partly chance, and can make similar precursors' binding differ by over 2 eV. The precursor's carbon has no sink in the model's main runs, so any that stays shuts the face, and limits the growth by assumption. A lack of deposition by the precursor alone, or a window's upper end, is therefore no sign that it's stable. In the other limit, if its carbon can also become graphite with no barrier, which may be too easy, the precursor alone first goes on depositing at 400 °C in rev-vdW-DF2. Only bare C atoms and chains become graphite, so any other fragments can jam the face, and delay that by over 100 K.", "rev-vdW-DF2": {"outcomes": {"50 to 650 °C": "no growth of Mo, with solid Si favoured"}, "°C": [100, 150, 200, 250, 300, 350, 400], "Mo in a cycle": [0, 0, 0, 0, 0, 0, 0], "Mo from the precursor alone, with no sink for its carbon": [0, 0, 0, 0, 0, 0, 0], "Mo from the precursor alone, if its residues can form solids, and its carbon graphite, with no barrier": [0, 0.0066, 0.015, 0, 0.0098, 0.058, 0.26], "C left in broken ligands by its first dose": [11, 12, 12, 12, 12, 11, 11], "at_400_°C_where_the_cycles_give_no_growth": {"left_on_each_nm2": {"Si*": 18, "C2*": 6.7, "C*": 0.86}, "most_limiting_step": "The face is still slowly filling with C, of which the doses remove less than they bring."}}, "r²SCAN+rVV10": {"outcomes": {"50 to 650 °C": "no growth of Mo, with solid Si favoured"}, "°C": [100, 150, 200, 250, 300, 350, 400], "Mo in a cycle": [0, 0, 0, 0, 0, 0, 0], "Mo from the precursor alone, with no sink for its carbon": [0, 0, 0, 0, 0, 0, 0], "Mo from the precursor alone, if its residues can form solids, and its carbon graphite, with no barrier": [0.015, 0, 0.018, 0.13, 2.2, 16, 49], "C left in broken ligands by its first dose": [12, 12, 12, 12, 12, 12, 11], "at_400_°C_where_the_cycles_give_no_growth": {"left_on_each_nm2": {"Si*": 18, "C2*": 6.9, "C*": 0.39}, "most_limiting_step": "The face is still slowly filling with C, of which the doses remove less than they bring."}}, "optB88-vdW": {"outcomes": {"50 to 650 °C": "no growth of Mo, with solid Si favoured"}, "°C": [100, 150, 200, 250, 300, 350, 400], "Mo in a cycle": [0, 0, 0, 0, 0, 0, 0], "Mo from the precursor alone, with no sink for its carbon": [0, 0, 0, 0, 0, 0, 0], "Mo from the precursor alone, if its residues can form solids, and its carbon graphite, with no barrier": [0.011, 0, 0.01, 0, 0.0076, 0.042, 0.18], "C left in broken ligands by its first dose": [11, 12, 12, 11, 11, 11, 11], "at_400_°C_where_the_cycles_give_no_growth": {"left_on_each_nm2": {"Si*": 18, "C2*": 6.6, "C*": 1.0}}}, "RPBE": {"outcomes": {"50 to 650 °C": "no growth of Mo, with solid Si favoured"}, "°C": [100, 150, 200, 250, 300, 350, 400], "Mo in a cycle": [0, 0, 0, 0, 0, 0, 0], "Mo from the precursor alone, with no sink for its carbon": [0, 0, 0, 0, 0, 0, 0], "Mo from the precursor alone, if its residues can form solids, and its carbon graphite, with no barrier": [0, 0, 0, 0, 0, 0.0073, 0.057], "C left in broken ligands by its first dose": [10, 9.9, 10, 9.6, 9.0, 9.0, 9.2], "at_400_°C_where_the_cycles_give_no_growth": {"left_on_each_nm2": {"Si*": 18, "C2*": 5.8, "C*": 0.96}, "most_limiting_step": "The face is still slowly filling with C, of which the doses remove less than they bring."}}, "rev-vdW-DF2, if every adsorbate crowds every other": {"50 °C": "no growth of Mo, with solid SiC favoured", "75 to 250 °C": "no growth of Mo, with solid C favoured", "275 to 650 °C": "no growth of Mo, with solid MoSi2 favoured"}, "rev-vdW-DF2, if a metal atom can join or leave the film with one halogen, as at a kink": {"50 to 650 °C": "no growth of Mo, with solid Si favoured"}}, "one_simulated_cycle": {"about": "Cycle 100 of rev-vdW-DF2's simulation at 400 °C, on each nm². Only the largest amounts are given.", "doses": [{"dose": "MoCp2Cl2", "gases_given_off_less_taken_up": {}, "left_after_its_purge": {"Si*": 18, "C2*": 6.7, "C*": 0.86}}, {"dose": "SiH4", "gases_given_off_less_taken_up": {}, "left_after_its_purge": {"Si*": 18, "C2*": 6.7, "C*": 0.86}}]}, "simulated_window_up_to_400_°C": {"rev-vdW-DF2": "none", "r²SCAN+rVV10": "none", "optB88-vdW": "none", "RPBE": "none", "agreement": "No functional has one.", "rev-vdW-DF2, if every adsorbate crowds every other": "none", "rev-vdW-DF2, if the steps whose tops weren't found have no barrier": "none", "rev-vdW-DF2, if a metal atom can join or leave the film with one halogen, as at a kink": "none"}}